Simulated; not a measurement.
{"series": "Loss of X from Si(NEtMe)X3 as a radical, in the gas", "what_changes": "the ligand X", "about": "These values are gathered from the members' own records, and the series may have further members that aren't given here. A pair of members is compared in the methods that have both. The methods disagree on it if two put it in opposite orders, each by more than any stated margin, and it's otherwise too close to tell if one is within that margin. Signs are counted likewise. A percentage is null where the mean size is within the margin. Agreement between methods doesn't show that they're right.", "quantities": [{"quantity": "the reaction's enthalpy at 298 K, in kJ/mol", "methods_and_checks": ["Single points, in Gaussian bases, on PBE0-D3(BJ) structures, with shared vibrational and spin–orbit terms. CCSD(T) is in a triple-zeta basis, with MP2's correction to quadruple zeta. A member may never have been made. The check that follows covers only the members that are marked as within it. On 36 measured main-group bond enthalpies (nearly all to H, halogens or alkyls, and none of them to Ga or In), ωB97M-V is off by a mean of 10 kJ/mol (3.1%), and passes the marks that were set beforehand."], "members": [{"member": "SiH3(NEtMe) (X = H)", "note": "It's within the check.", "ωB97M-V": 374.4, "PBE0-D3(BJ)": 350.9, "r²SCAN-D4": 351.0, "ωB97M(2)": 374.1, "CCSD(T)": 372.8}, {"member": "SiMe3(NEtMe) (X = Me)", "note": "It's within the check.", "ωB97M-V": 387.2, "PBE0-D3(BJ)": 363.9, "r²SCAN-D4": 346.6, "ωB97M(2)": 384.3, "CCSD(T)": 375.8}, {"member": "SiF3(NEtMe) (X = F)", "note": "It's within the check.", "ωB97M-V": 679.7, "PBE0-D3(BJ)": 650.8, "r²SCAN-D4": 659.0, "ωB97M(2)": 674.7, "CCSD(T)": 682.8}, {"member": "SiCl3(NEtMe) (X = Cl)", "note": "It's within the check.", "ωB97M-V": 468.7, "PBE0-D3(BJ)": 449.2, "r²SCAN-D4": 446.1, "ωB97M(2)": 464.0, "CCSD(T)": 457.6}, {"member": "Si(NMe2)3(NEtMe) (X = NMe2, dimethylamido)", "ωB97M-V": 424.2, "PBE0-D3(BJ)": 391.8, "r²SCAN-D4": 374.3, "ωB97M(2)": 421.8, "CCSD(T)": 418.6}, {"member": "Si(NEtMe)(OMe)3 (X = OMe, methoxo)", "ωB97M-V": 514.1, "PBE0-D3(BJ)": 480.4, "r²SCAN-D4": 473.5, "ωB97M(2)": 513.2, "CCSD(T)": 517.9}], "agreement": {"margin": 4.0, "all methods": {"on_each_member's_sign": {"agree": 6, "disagree": 0}, "on_each_pair's_order": {"agree": 14, "disagree": 1}}, "PBE0-D3(BJ) against ωB97M-V": {"on_each_member's_sign": {"agree": 6, "disagree": 0}, "on_each_pair's_order": {"agree": 15, "disagree": 0}, "mean_difference": -26.9, "mean_absolute_difference_as_percent_of_the_mean_size": 5.7, "mean_absolute_difference_in_changes_between_members_as_percent_of_their_mean_size": 5.3}, "r²SCAN-D4 against ωB97M-V": {"on_each_member's_sign": {"agree": 6, "disagree": 0}, "on_each_pair's_order": {"agree": 14, "disagree": 1}, "mean_difference": -33.0, "mean_absolute_difference_as_percent_of_the_mean_size": 6.9, "mean_absolute_difference_in_changes_between_members_as_percent_of_their_mean_size": 11.1}, "ωB97M(2) against ωB97M-V": {"on_each_member's_sign": {"agree": 6, "disagree": 0}, "on_each_pair's_order": {"agree": 15, "disagree": 0}, "mean_difference": -2.7, "mean_absolute_difference_as_percent_of_the_mean_size": 0.6, "mean_absolute_difference_in_changes_between_members_as_percent_of_their_mean_size": 1.8}, "CCSD(T) against ωB97M-V": {"on_each_member's_sign": {"agree": 6, "disagree": 0}, "on_each_pair's_order": {"agree": 14, "disagree": 0, "too_close_to_tell": 1}, "mean_difference": -3.8, "mean_absolute_difference_as_percent_of_the_mean_size": 1.3, "mean_absolute_difference_in_changes_between_members_as_percent_of_their_mean_size": 6.3}}}, {"quantity": "the length of the bond that breaks, in Å", "methods_and_checks": ["Relaxed in PBE0-D3(BJ), in the DFT code. On 33 measured gas-phase bond lengths, PBE0-D3(BJ) is off by a mean of 0.009 Å (0.5%), and passes the marks that were set beforehand."], "members": [{"member": "SiH3(NEtMe) (X = H)", "PBE0-D3(BJ)": 1.496}, {"member": "SiMe3(NEtMe) (X = Me)", "PBE0-D3(BJ)": 1.878}, {"member": "SiF3(NEtMe) (X = F)", "PBE0-D3(BJ)": 1.582}, {"member": "SiCl3(NEtMe) (X = Cl)", "PBE0-D3(BJ)": 2.049}, {"member": "Si(NMe2)3(NEtMe) (X = NMe2, dimethylamido)", "PBE0-D3(BJ)": 1.721}, {"member": "Si(NEtMe)(OMe)3 (X = OMe, methoxo)", "PBE0-D3(BJ)": 1.637}]}]}